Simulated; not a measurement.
{"formula": "SrCaCu", "space_group": "Immm", "property": "electric field gradients and quadrupole couplings", "method": {"name": "r²SCAN", "program": "dft", "known_error": "In our tests on 74 crystals, 83 quadrupole couplings of various elements lay typically 10% from the measured ones, and within 25% four times in five, though small ones can be far off."}, "notes": ["The gradients are for atoms at rest. Vzz is the tensor's principal value of largest size. A coupling is the size of eQVzz/h, for the isotope's tabulated quadrupole moment Q (Stone, IAEA, INDC(NDS)-0833, 2021)."], "caution": "Some of these results are doubtful; see the notes after them.", "structure": {"cell": {"a": 4.136, "b": 7.445, "c": 13.365}, "sites": [["Sr", "4i", 0, 0, 0.2741], ["Ca", "4g", 0, 0.2402, 0], ["Cu", "4j", 0.5, 0, 0.0913]], "relaxed_in": "r²SCAN", "starting_structure": "a calculated one from the Alexandria database"}, "values": {"sites": {"Sr": {"Vzz_1e21_V_per_m2": -2.37, "asymmetry": 0.44, "isotope": "87Sr", "quadrupole_coupling_size_MHz": 17.5, "highest_NQR_line_MHz": 2.86}, "Ca": {"Vzz_1e21_V_per_m2": 1.12, "asymmetry": 0.37, "isotope": "43Ca", "quadrupole_coupling_size_MHz": 1.11, "highest_NQR_line_MHz": 0.235}, "Cu": {"Vzz_1e21_V_per_m2": 2.86, "asymmetry": 0.56, "Vzz_axis": "along a", "isotope": "63Cu", "quadrupole_coupling_size_MHz": 15.2, "highest_NQR_line_MHz": 7.99}}}, "ground_state": {"method": "r²SCAN", "program": "dft", "energy_above_hull_meV_per_atom": 62, "magnetic_order": "none"}, "notes_on_the_results": {"notes": ["By Löwdin's projections, Cu's d orbitals hold 9.79 electrons, and dxy + dx²−y² − (dxz + dyz)/2 − dz² is +0.01, with z along the axis of Vzz. These counts move charge from anions to cations, so they compare only between sites with like neighbours, and to about 0.03 electron. A positive imbalance makes Vzz more positive, but uneven p orbitals, which aren't counted, often outweigh it.", "At Sr and Ca, a coarser mesh of k-points may change the gradient by up to a quarter, or by 0.04 × 10²¹ V/m² where it is small.", "The remaining notes are on the crystal's structure and ground state.", "Another structure of this formula, one from Alexandria in space group Cmcm, lies 46 meV per atom below the crystal."]}, "run_times": {"this_property": ["r²SCAN single point with electric field gradients, 2 runs (6 atoms): 11 s (960 k-points) and 20 s (1,920 k-points) on 16 vCPUs (Intel Xeon).", "r²SCAN single point (6 atoms, 480 k-points): 26 s on 4 vCPUs (Intel Xeon).", "Together these used 10 vCPU-minutes."]}}